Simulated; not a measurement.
{"formula": "Ag8SnTe6", "space_group": "Pmn2_1", "property": "Bader charges", "method": {"name": "r²SCAN+rVV10, with Bader's analysis of the density", "program": "our DFT code", "known_error": "In our tests on over 100 crystals, our DFT code's and VASP's mean charges of an element differed by 0.01 e in the median, and by about 0.3 e at most, in perchlorates, where our DFT code's match a calculation with all the electrons."}, "notes": ["Sites are numbered by element in the order of the structure's list, and are given only where an element's atoms differ by 0.05 e or more.", "A Bader charge is not an oxidation state: in a salt it's usually smaller, and in an alloy it also counts how the atoms share the space.", "Our own script averages the atoms' charges, and gives any maximum of the density on a bond between two like atoms of a non-metal or metalloid to those atoms.", "The values leave out spin–orbit coupling.", "The remaining notes are on the crystal's structure and ground state.", "r²SCAN+rVV10 puts Cu's and Ag's filled d levels too high, so such a compound's gap is typically 0.6 to 1.1 eV too narrow, and can close."], "caution": "The crystal's structure or ground state is in some doubt; see the notes after the results.", "structure": {"cell": {"a": 8.429, "b": 8.226, "c": 11.625}, "sites": [["Ag", "2a", 0, 0.1228, 0], ["Ag", "2a", 0, 0.1873, 0.415], ["Ag", "4b", 0.1761, 1.0185, 0.2114], ["Ag", "4b", 0.2282, 0.6159, 0.8336], ["Ag", "4b", 0.2418, 0.6898, 0.0857], ["Sn", "2a", 0, 0.7448, 0.4782], ["Te", "2a", 0, 0.0131, 0.6145], ["Te", "2a", 0, 0.3163, 0.1982], ["Te", "2a", 0, 0.5027, 0.6365], ["Te", "2a", 0, 0.7951, 0.9536], ["Te", "4b", 0.2362, 0.257, 0.8464]], "relaxed_in": "r²SCAN+rVV10", "starting_structure": "a calculated one from the Alexandria database"}, "values": {"mean_charges_e": {"Ag": 0.17, "Sn": 0.81, "Te": -0.36}, "charges_of_unlike_sites_e": {"Ag1": 0.16, "Ag2": 0.12, "Ag3": 0.18, "Ag4": 0.19, "Ag5": 0.16, "Te1": -0.4, "Te2": -0.21, "Te3": -0.41, "Te4": -0.29, "Te5": -0.42}, "mean_basin_volumes_Å3": {"Ag": 22.0, "Sn": 23.0, "Te": 34.0}}, "ground_state": {"method": "r²SCAN+rVV10", "program": "our DFT code", "energy_above_hull_meV_per_atom": 44, "magnetic_order": "none"}, "notes_on_the_results": {"notes": ["The remaining notes are on the crystal's structure and ground state.", "The crystal's relaxation moved far from the starting structure.", "The ground state's band edges weren't searched for again with spin–orbit coupling, so its gap with that may be too wide."]}, "run_times": {"this_property": ["Our DFT code, r²SCAN+rVV10 single point with Bader charges (30 atoms, 72 k-points): 2.4 min on 16 vCPUs (Intel Xeon)."]}}